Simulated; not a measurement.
{"formula": "Sr2(CN2)BrCl", "space_group": "Cm", "property": "refractive index and optical absorption", "method": {"name": "r²SCAN by independent particles, moved to HSE06's gap, without excitons, local fields, phonons or spin–orbit coupling", "program": "dft", "known_error": "In our tests on 54 crystals with direct gaps over 1.2 eV, it missed the refractive index measured below the gap by 3% on average, while Abbe numbers were about a quarter too high, and absorption near the edge was often only half the measured."}, "notes": ["Local fields, which are strong in a molecule or a molecular ion, would lower the index most along its bonds, and can halve the birefringence.", "The onsets rest on HSE06's gap, which is too narrow in such halides, and leave out excitons, which lower a real edge and so take back part of that error. In our tests on five, that gap lay from 1.5 eV under the measured edge of absorption to 0.3 above it.", "Coordinates of k are in the reciprocal axes of the conventional cell.", "The remaining notes are on the crystal's structure and ground state.", "The gap in r²SCAN is typically 20 to 30% too narrow, by our tests."], "structure": {"cell": {"a": 9.805, "b": 4.303, "c": 7.425, "beta": 97.46}, "sites": [["Sr", "2a", 0, 0, 0], ["Sr", "2a", 0.3644, 0, 0.5591], ["C", "2a", 0.6815, 0, 0.7791], ["N", "2a", 0.5669, 0, 0.8296], ["N", "2a", 0.7963, 0, 0.7292], ["Br", "2a", 0.3099, 0, 0.1336], ["Cl", "2a", 0.0507, 0, 0.4331]], "relaxed_in": "r²SCAN", "starting_structure": "a calculated one from the Open Quantum Materials Database"}, "values": {"refractive_index_at_long_wavelengths": 1.78, "electronic_permittivity": 3.16, "refractive_index_at_589_nm": 1.81, "refractive_index_at_589_nm_by_polarisation": {"along b": 1.71, "at 24° from c": 1.72, "at 17° from a": 1.98}, "birefringence_at_long_wavelengths": 0.239, "birefringence_at_589_nm": 0.262, "abbe_number": 37, "onset_of_direct_absorption_at_1_per_μm_eV": 5.93, "onset_above_band_gap_eV": 0.58, "onset_of_direct_absorption_at_10_per_μm_eV": 5.99, "direct_absorption_at_589_nm_per_μm": 0, "efficiency_of_an_ideal_solar_cell_0.5_μm_thick_by_direct_absorption_percent": 0.0}, "ground_state": {"method": "r²SCAN", "program": "dft", "energy_above_hull_meV_per_atom": 6, "magnetic_order": "none"}, "notes_on_the_results": {"notes": ["Every transition is moved up by 0.74 eV, which makes the least direct gap 5.80 eV, as in HSE06. The band gap in HSE06 is 5.35 eV, and without phonons nothing is absorbed between the two.", "The transition across r²SCAN's least direct gap, at the zone-boundary point k = (1, 0, 0), is forbidden or nearly so: its Kane energy 2|p|²/m is under 0.01 eV. The first transition at that point whose mean Kane energy is 1 eV or more lies 0.83 eV higher.", "The polarisations' onsets lie close together: their spread, from where one reaches 1 per μm to where all do, is 0.07 eV.", "Up to 13 eV, the mean ε₂, smoothed by 0.1 eV, has peaks of 2.6 at 6.7 eV and 4.8 at 9.2 eV."]}, "run_times": {"this_property": ["HSE06 single point with band energies (7 atoms, 30 k-points, bands at 7 k-points): 11 s on 16 vCPUs (AMD EPYC).", "r²SCAN single point with independent-particle optics (7 atoms, 108 k-points, 64 bands, k·p interpolation between the k-points): 53 s on 4 vCPUs (Intel Xeon).", "r²SCAN single point with independent-particle optics (7 atoms, 108 k-points, 1 k-point for the optics, 28 empty bands): 21 s on 4 vCPUs (Intel Xeon).", "Together these used 7.9 vCPU-minutes."]}}